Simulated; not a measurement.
{"formula": "Ba2OsOF6", "space_group": "Cc", "property": "refractive index and optical absorption", "method": {"name": "r²SCAN by independent particles, moved to HSE06's gap, without excitons, local fields, phonons or spin–orbit coupling", "program": "dft", "known_error": "We have no test on magnets, and in our tests on 54 other crystals with direct gaps over 1.2 eV, it missed the refractive index measured below the gap by 3% on average."}, "notes": ["Spin–orbit coupling, which is left out, may change the gap and this spectrum.", "The onsets share the error of HSE06's gap. In our one test on a magnet of a 4d or 5d metal HSE06's gap was about 2 eV wider than the measured one, and in 44 magnetic insulators of 3d metals it missed by 0.7 eV on average.", "Coordinates of k are in the reciprocal axes of the conventional cell.", "The remaining notes are on the crystal's structure and ground state.", "r²SCAN can choose the wrong magnetic order, or give one to a crystal that really has none."], "caution": "Some of these results are doubtful; see the notes after them.", "structure": {"cell": {"a": 11.538, "b": 9.294, "c": 7.234, "beta": 126.07}, "sites": [["Ba", "4a", 0, 0.1198, 0], ["Ba", "4a", 0.2024, 0.3309, 0.6558], ["Os", "4a", 0.3738, 0.0025, 0.5378], ["O", "4a", 0.3714, 0.0422, 0.7862], ["F", "4a", -0.0002, 0.1519, 0.3681], ["F", "4a", 0.0669, 0.4061, 0.1855], ["F", "4a", 0.1782, 0.0908, 0.8731], ["F", "4a", 0.2761, 0.1925, 0.3877], ["F", "4a", 0.3186, 0.4607, 0.0502], ["F", "4a", 0.4746, 0.1811, 0.1931]], "relaxed_in": "r²SCAN", "starting_structure": "a guess, made by putting other elements into another crystal's structure, and relaxing or resizing it with learned potentials"}, "values": {"refractive_index_at_long_wavelengths": 2.08, "electronic_permittivity": 4.71, "refractive_index_at_589_nm": 2.57, "refractive_index_at_589_nm_by_polarisation": {"perpendicular to the bc plane": 1.64, "along b": 1.65, "along c": 4.43}, "birefringence_at_long_wavelengths": 1.349, "birefringence_at_589_nm": 2.79, "abbe_number": null, "onset_of_direct_absorption_at_1_per_μm_eV": 2.45, "onset_above_band_gap_eV": 0.01, "onset_of_direct_absorption_at_10_per_μm_eV": 2.45, "direct_absorption_at_589_nm_per_μm": 0, "efficiency_of_an_ideal_solar_cell_0.5_μm_thick_by_direct_absorption_percent": 13.4}, "ground_state": {"method": "r²SCAN", "program": "dft", "energy_above_hull_meV_per_atom": 0, "magnetic_order": "antiferromagnetic"}, "notes_on_the_results": {"notes": ["Every transition is moved up by 1.39 eV, which makes the least direct gap 2.45 eV, as in HSE06. That is also its band gap, to within 0.02 eV.", "The transition across r²SCAN's least direct gap, at the zone-boundary point k = (0, 0, 0.5), is weak: its Kane energy 2|p|²/m is 0.89 eV, as a mean over polarisations. The first transition at that point whose mean Kane energy is 1 eV or more lies 0.07 eV higher. But absorption is strong just above that gap, so the transition across the least direct gap doesn't describe the edge.", "Some polarisation reaches 1 per μm at 2.45 eV, but from 4.55 to 5.36 eV none does, and only at 5.41 eV do they all. The first polarisation lies along c and the last along b, 90° apart. In between, the strongest absorption falls back to 0.13 per μm, at 4.68 eV.", "Up to 9 eV, the mean ε₂, smoothed by 0.1 eV, has peaks of 19 at 2.6 eV, 0.87 at 7.2 eV and 0.85 at 8.6 eV.", "The mean index rises by 1.0962 from 656 to 486 nm, for an Abbe number of 1.4, which doesn't count, since the crystal absorbs at or near those wavelengths.", "The mean indices, the absorption, its onsets and the efficiency are from n and k averaged over the three principal polarisations, whose permittivities are the eigenvalues of the complex tensor. The electronic permittivity is the mean of those eigenvalues in the static limit, and so needn't be the mean index squared.", "Sunlight (AM1.5G) offers 6.9 mA/cm² above the band gap of 2.44 eV, of which a film 500 nm thick on a mirror, with no reflection at its front, absorbs 6.8. With only the radiative loss of a perfect absorber with that gap, a film's efficiency would be 13.4%. That is as uncertain as the absorption near the edge.", "At photon energies where a polarisation has a negative ε₁ and an ε₂ under 0.05, it reflects light and hardly absorbs it, so its k counts as zero in the absorption, the onsets and the efficiency.", "The shift exceeds the gap that it corrects, so the strength of the absorption near the edge is uncertain. Where that absorption is strong, the index is uncertain too, even at long wavelengths. In a magnet one shift for all transitions is crude, and those within an ion's own shell, which colour many such crystals, are missing. If p, d or f levels of Os form a band edge, spin–orbit coupling mixes them, which can brighten a weak or forbidden transition, though not one that parity forbids, and can shrink the spread between polarisations.", "The remaining notes are on the crystal's structure and ground state.", "Without a U, the gap in r²SCAN of a compound with moments on an open d shell can be several times too narrow.", "The ground state leaves out spin–orbit coupling, which is strong on Os, and can change or remove the moments, and with them the order and any gap.", "By the formula's charges, its Os has four 5d electrons, and in an octahedron spin–orbit coupling usually leaves such an ion with no moment (J = 0). So the real crystal may well have no moments on Os, and no order of them. In our tests K₂OsBr₆ and Ba₂YIrO₆ kept their moments even with the coupling, though both are really non-magnetic (Warzanowski et al., doi:10.1103/PhysRevB.108.125120, 2023; and Hammerath et al., arXiv:1707.06027, 2017)."]}, "run_times": {"this_property": ["HSE06 single point with band energies (20 atoms, 3×3×3 k-mesh, bands at 7 k-points, spin-polarised): 2.2 min on 16 vCPUs (Intel Xeon).", "r²SCAN single point with independent-particle optics (20 atoms, 120 k-points, 60-point k-mesh for the optics, 179 bands, k·p interpolation between the k-points, spin-polarised): 2.5 min on 16 vCPUs (Intel Xeon).", "r²SCAN single point with independent-particle optics (20 atoms, 120 k-points, 1 k-point for the optics, 57 empty bands, spin-polarised): 4.1 min on 16 vCPUs (Intel Xeon).", "Together these used 2.3 vCPU-hours."]}}